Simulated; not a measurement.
{"conductor": "Ta (bcc)", "space_group": "Im-3m (229)", "shape": "a free-standing wire along [110]", "atoms_in_the_bare_cut's_repeat": "Ta48", "nominal_diameter_nm_at_r²SCAN's_lattice": 1.54, "series": ["The wires of Ta (bcc) along [110]"], "about": "The ballistic conductance counts the channels that are open along the current, with the atoms at rest. It's the most that this perfect periodic structure could pass, with ideal contacts, and isn't a resistivity: a real line conducts far less once it's longer than a mean free path, and roughness can scatter its surface's states most.", "method": "Plane-wave PAW DFT in VASP, in r²SCAN, PBEsol and RPBE, at 450 eV, with the datasets Ta_pv, about 11 Å of vacuum and no dipole correction. The structure is r²SCAN's, and in PBEsol and RPBE it's scaled evenly to that method's own bulk volume, without being relaxed again. The self-consistent run, which gives the work function, has a Gaussian smearing of 0.06 eV, and k-points that span 60 Å or more. In its fixed potential we took the bands and their slopes at 42 k-points in r²SCAN, on a mesh that is 3 times as fine near the Fermi level. Our own script then continued each level linearly across its cell of that mesh, found the chemical potential at 300 K, and averaged the number of open channels over the electrons' energies. The bulk's values are calculated likewise, along the same direction. The nominal diameter and cross-section are those of a cylinder that holds the conductor's atoms at the bulk's mean volume for an atom. The excess energy is at 0 K, over as much of the bulk crystal as its atoms make. 1 fΩ m² is 10⁻¹⁵ Ω m², and one quantum is 77.5 µS.", "structure_found_by": "Of the round cuts of about this diameter through the crystal, we took the one that breaks the fewest bonds for its girth, by a count of bonds and not by DFT. It keeps r²SCAN's bulk lattice along its axis, in the shortest repeat. PBEsol relaxed all its atoms, both as cut and from a shaken start with no symmetry. The shaken one ended no lower, to within 13 meV, so r²SCAN then relaxed the other. Longer repeats and other packings weren't searched, so it needn't be the lowest form, and a real wire might reconstruct or break up. r²SCAN's relaxation has 0.1 eV of smearing, and k-points that span 40 Å or more. With those it also tried a start with parallel moments and one with mixed signs. The cell is 0.114 eV lower with moments, so it was relaxed again with them, and the other methods start from those. Each method's final run also started from larger moments, whose state is taken, with no further relaxation, if it's over 3 meV lower. Another magnetic order may be lower still.", "tests": "Our sums gave free electrons' exact conductance within 1% in one, two and three dimensions, but they can miscount at a node or a small gap, usually upwards, unless the mesh there is very fine. Several metals' bulk conductances are within about 1% of those that a second code, our DFT code, gave by another method, and CoSi's and CuAl2's within 3%. A finer mesh moved most tested bulks' by at most about 1%. In six wires, of Cu, Ru, Mo, NiAl, CoSi and NbAs, a cutoff of 600 eV, 5 Å more vacuum or denser k-points in the self-consistent run moved r²SCAN's conductance by at most 1.3%, its excess energy by 0.2% and its work function by 0.09 eV (2%). Two other settings matter more. ", "lab_check": "The conductance hasn't been checked against measurements. The work functions missed our check, on 24 clean faces of ten elements, in films of 1.5 nm or more, against Derry, Kern and Worth's recommended values (as arXiv:1902.07811 quotes them). On average r²SCAN's were 0.28 eV (5.9%) off, PBEsol's 0.20 eV (4.2%) and RPBE's 0.41 eV (8.7%), mostly too low, where our mark was 5%. Their changes between faces were 38 to 43% off, against a mark of 35%, though about 89% had the right sign.", "doubts": ["Some of these results are doubtful; see the notes after them."], "results": {"r²SCAN": {"ballistic_conductance_along": {"[110]": {"in_quanta_of_2e2_over_h": 9.01, "per_area_of_the_cross_section_per_fOhm_m2": 0.376, "the_bulk's_per_fOhm_m2": 1.7, "over_the_bulk's": 0.221, "quanta_with_the_chemical_potential_shifted_by_eV": {"-0.2": 9.35, "-0.1": 9.03, "+0.1": 9.45, "+0.2": 9.59}, "percent_in_the_up_spin": 50, "conductivity_over_the_bulk's_if_all_states_had_one_lifetime": 0.0678}}, "density_of_states_at_the_chemical_potential_per_eV_and_atom_of_the_conductor": 0.982, "the_bulk's_density_of_states": 1.22, "work_function_eV": 3.95, "excess_energy_eV_per_atom": 0.839, "excess_energy_per_nominal_surface_J_m2": 2.85, "moments_in_the_atoms'_spheres_muB": {"least": -0.49, "most": 0.49, "sum": 0.0}}, "PBEsol": {"lengths_scaled_by": 0.992, "ballistic_conductance_along": {"[110]": {"in_quanta_of_2e2_over_h": 12.9, "per_area_of_the_cross_section_per_fOhm_m2": 0.547, "the_bulk's_per_fOhm_m2": 1.79, "over_the_bulk's": 0.305, "quanta_with_the_chemical_potential_shifted_by_eV": {"-0.2": 12.2, "-0.1": 11.7, "+0.1": 12.3, "+0.2": 11.3}, "conductivity_over_the_bulk's_if_all_states_had_one_lifetime": 0.101}}, "density_of_states_at_the_chemical_potential_per_eV_and_atom_of_the_conductor": 1.42, "the_bulk's_density_of_states": 1.26, "work_function_eV": 3.96, "excess_energy_eV_per_atom": 0.849, "excess_energy_per_nominal_surface_J_m2": 2.93, "moments_in_the_atoms'_spheres_muB": "none"}, "RPBE": {"lengths_scaled_by": 1.0092, "ballistic_conductance_along": {"[110]": {"in_quanta_of_2e2_over_h": 11.6, "per_area_of_the_cross_section_per_fOhm_m2": 0.476, "the_bulk's_per_fOhm_m2": 1.68, "over_the_bulk's": 0.282, "quanta_with_the_chemical_potential_shifted_by_eV": {"-0.2": 13.2, "-0.1": 11.2, "+0.1": 12.9, "+0.2": 11.7}, "conductivity_over_the_bulk's_if_all_states_had_one_lifetime": 0.0934}}, "density_of_states_at_the_chemical_potential_per_eV_and_atom_of_the_conductor": 1.43, "the_bulk's_density_of_states": 1.33, "work_function_eV": 3.73, "excess_energy_eV_per_atom": 0.747, "excess_energy_per_nominal_surface_J_m2": 2.5, "moments_in_the_atoms'_spheres_muB": "none"}}, "agreement_on_the_conductance_per_area": {"[110]": {"range_across_methods_as_percent_of_their_mean": 37, "it_is": "below the bulk's in every method"}}, "inside_the_wire": {"about": "In r²SCAN. The shares of the conductance along [110] weigh each state by its projections on the atoms' spheres, which favour d orbitals.", "a_bond_joins_atoms_of_the_ideal_cut_within_A": 3.44, "percent_of_the_bulk's_bonds_lost": 20, "mean_change_in_a_bond's_length_percent": -1.8, "widest_distance_across_between_nuclei_A": 14.6, "percent_of_atoms_that_lost_a_bond": 58, "percent_of_the_conductance_on_those": 60}, "structure_in_r²SCAN": {"repeat_A": [[4.6793, 0.0, 0.0]], "currents'_directions": {"[110]": [1.0, 0.0, 0.0]}, "atoms_A": [["Ta", 0.0, 7.352, 10.122], ["Ta", 2.34, 5.698, 10.123], ["Ta", 2.34, 7.352, 12.481], ["Ta", 0.0, 5.698, 12.481], ["Ta", 2.34, 9.004, 10.158], ["Ta", 0.0, 9.004, 12.445], ["Ta", 0.0, 4.046, 10.158], ["Ta", 2.34, 4.046, 12.445], ["Ta", 2.34, 7.34, 7.816], ["Ta", 0.0, 5.71, 7.816], ["Ta", 0.0, 7.34, 14.787], ["Ta", 2.34, 5.71, 14.787], ["Ta", 0.0, 8.964, 7.885], ["Ta", 0.0, 10.639, 10.134], ["Ta", 2.34, 10.639, 12.469], ["Ta", 2.34, 4.086, 7.885], ["Ta", 2.34, 8.964, 14.718], ["Ta", 2.34, 2.411, 10.134], ["Ta", 0.0, 2.411, 12.469], ["Ta", 0.0, 4.086, 14.718], ["Ta", 2.34, 10.605, 7.728], ["Ta", 0.0, 2.445, 7.728], ["Ta", 0.0, 10.605, 14.875], ["Ta", 2.34, 2.445, 14.875], ["Ta", 0.0, 7.407, 5.559], ["Ta", 2.34, 12.246, 10.062], ["Ta", 2.34, 5.643, 5.559], ["Ta", 0.0, 12.246, 12.541], ["Ta", 0.0, 0.804, 10.062], ["Ta", 2.34, 0.804, 12.541], ["Ta", 2.34, 7.407, 17.045], ["Ta", 2.34, 8.907, 5.576], ["Ta", 0.0, 5.643, 17.045], ["Ta", 0.0, 4.143, 5.576], ["Ta", 0.0, 8.907, 17.027], ["Ta", 0.0, 12.223, 7.988], ["Ta", 2.34, 4.143, 17.027], ["Ta", 2.34, 12.224, 14.616], ["Ta", 2.34, 0.827, 7.988], ["Ta", 0.0, 10.506, 5.77], ["Ta", 0.0, 0.827, 14.615], ["Ta", 2.34, 2.543, 5.77], ["Ta", 2.34, 10.507, 16.834], ["Ta", 0.0, 13.74, 10.348], ["Ta", 0.0, 2.544, 16.833], ["Ta", 2.34, 13.74, 12.255], ["Ta", 2.34, -0.69, 10.348], ["Ta", 0.0, -0.69, 12.255]], "their_moments_muB": [0.02, -0.02, 0.02, -0.02, 0.0, 0.0, 0.0, 0.0, -0.02, 0.02, -0.02, 0.02, 0.0, 0.0, 0.0, 0.0, 0.0, 0.0, 0.0, 0.0, -0.04, 0.04, -0.04, 0.04, 0.01, 0.06, -0.01, 0.06, -0.06, -0.06, 0.01, -0.02, -0.01, 0.02, -0.02, -0.47, 0.02, -0.48, 0.48, -0.13, 0.48, 0.13, -0.13, -0.39, 0.13, -0.39, 0.39, 0.39]}, "notes_on_the_results": {"doubts": ["It has moments in r²SCAN, unlike the bulk in these runs. r²SCAN tends to overestimate a metal's moments, so they may be too large or spurious.", "The methods differ by over half on the largest moment, which is part of their spread."]}, "run_times": ["r²SCAN relaxation of a bulk crystal, in VASP, 2 runs (1 atoms): 11 to 31 s each on 16 vCPUs (AMD EPYC, Intel Xeon).", "r²SCAN bands of a bulk crystal, in VASP (1 atoms): 319 s on 16 vCPUs (Intel Xeon).", "PBEsol relaxation of a bulk crystal, in VASP, 2 runs (1 atoms): 5 to 12 s each on 16 vCPUs (AMD EPYC, Intel Xeon).", "PBEsol bands of a bulk crystal, in VASP (1 atoms): 77 s on 16 vCPUs (AMD EPYC).", "RPBE relaxation of a bulk crystal, in VASP, 2 runs (1 atoms): 8 to 14 s each on 16 vCPUs (AMD EPYC).", "RPBE bands of a bulk crystal, in VASP (1 atoms): 88 s on 16 vCPUs (AMD EPYC).", "PBEsol relaxation of a wire, in VASP, 2 runs (48 atoms): 4,988 to 5,303 s each on 32 vCPUs (Intel Xeon).", "r²SCAN relaxation of a wire, in VASP, 2 runs (48 atoms): 7,458 to 7,466 s each on 32 vCPUs (AMD EPYC, Intel Xeon).", "r²SCAN single point of a wire, in VASP, 3 runs (48 atoms): 4,185 to 17,059 s each on 32 vCPUs (AMD EPYC, Intel Xeon).", "r²SCAN bands of a wire, in VASP (48 atoms): 24,893 s on 32 vCPUs (Intel Xeon).", "r²SCAN single point of a bulk crystal, in VASP (1 atoms): 83 s on 16 vCPUs (Intel Xeon).", "PBEsol bands of a wire, in VASP (48 atoms): 16,190 s on 32 vCPUs (Intel Xeon).", "PBEsol single point of a wire, in VASP (48 atoms): 3,626 s on 32 vCPUs (Intel Xeon).", "PBEsol single point of a bulk crystal, in VASP (1 atoms): 39 s on 16 vCPUs (AMD EPYC).", "RPBE bands of a wire, in VASP (48 atoms): 19,160 s on 32 vCPUs (AMD EPYC).", "RPBE single point of a wire, in VASP (48 atoms): 2,909 s on 32 vCPUs (AMD EPYC).", "RPBE single point of a bulk crystal, in VASP (1 atoms): 25 s on 16 vCPUs (Intel Xeon)."]}